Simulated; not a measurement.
{"material": "amorphous SiO₂/largely crystalline HfO₂ with an oxide layer of 50% Ce and 50% Ge", "family": "dipole layers between amorphous silica and largely crystalline hafnia", "design": {"dopant": "Ge", "codopant": "Ce", "share": 50}, "added_cations_1e14_per_cm2": {"Ce": 3.63, "Ge": 3.63}, "method": "Learned potentials made this structure. NEP89 quenched the two films, and PET-MAD relaxed them, and then, with every mass set to 25 u, melted the middle of the stack at 5000 K, held it at 3200 K for 4.5 ps, cooled it to 1400 K in 9 ps and then to 100 K, and relaxed it. r²SCAN at 500 eV (PAW, Γ point, dipole correction) then relaxed it for up to 12 steps, towards 0.12 eV/Å. Atoms tagged 0 stayed where the potentials put them, and those tagged 2 moved as one body. The undoped stacks' and crystalline oxides' values were calculated beforehand in the DFT code, with the same PAW files. A threshold shift is the vacuum step of a blank, which is the same stack with a layer of HfO₂, less this stack's.", "check_against_measurements": "This method missed its check: for six elements, differences between mean shifts were 0.32 V off, where 0.25 was allowed and predicting no change gives 0.44. That supports a large change's direction, and not its size. The other quantities are unchecked. No measured shift was compared for Ce. No measured shift was compared for Ge.", "limits": "There is no silicon channel, gate metal or fixed charge, and the layer was put at the interface by hand. The potentials have no explicit long-range electrostatics. PET-MAD's energies favour large dipoles more than r²SCAN's do, so it probably exaggerates differences between layers. The slab's free faces can set its gap. The melt's height is fixed by an assumed volume for each oxide, which the added thickness mostly repeats.", "note": "This is one small glass. Its step scatters from glass to glass by 0.6 to 1.2 V, depending on the layer, so only the mean of many is a prediction. A state's shares are as the DFT code divides it among the atoms, and another division would give other shares.", "zero_of_the_shifts": "The blank only adds HfO₂ to HfO₂, which should shift nothing, yet its vacuum step lies 0.26 ± 0.05 V from that of the stack with no layer, for an unknown cause. So the zero of these shifts is unsure by about that much, and those from the blank were mostly more negative than the measured ones.", "threshold_shift_of_all_cells_V": {"mean": -0.392, "standard_error": 0.061, "cells": 122, "mean_from_the_stack_with_no_layer": -0.126}, "r2SCAN": {"vacuum_step_hafnia_less_silica_eV": -0.773, "slab_gap_eV": 1.743, "highest_filled_state_shares": {"O": 0.95, "Si": 0.0, "Hf": 0.05, "Ge": 0.0, "Ce": 0.0}, "lowest_empty_state_shares": {"O": 0.04, "Si": 0.0, "Hf": 0.0, "Ge": 0.0, "Ce": 0.95}, "threshold_shift_V": -0.234, "largest_force_left_eV_per_angstrom": 0.043, "dopants": {"Ce": {"effective_coordination_number": 4.74, "oxygen_bond_angstrom": 2.203, "share_of_its_oxygens_on_Si": 0.21, "share_of_its_oxygens_on_Hf": 0.68}, "Ge": {"effective_coordination_number": 4.23, "oxygen_bond_angstrom": 1.783, "share_of_its_oxygens_on_Si": 0.19, "share_of_its_oxygens_on_Hf": 0.62}}, "Si_O_Si_bridges": 45, "oxygens_on_one_Si": 7, "O_O_bonds": 0}, "structure_from_the_learned_potentials": {"cell_angstrom": [10.5, 10.5, 29.0], "elements": "O Si O Si O O O O O O Si O Si O O O O Si O Si O O O Si O O Si O O O O Si Si Si O O Si O Si O O O O O O O Si Si Si O Si O Si Si O Si O O O O Si O Si Si O O O O O O Si O O Hf O O Hf Hf Hf Hf O Hf O O Hf O Hf Hf Hf Hf O Hf O O O Hf O O Hf Hf O O O O O O O O O O O Hf Hf O O O O O Hf O Hf Hf O Hf Hf O O O Hf O O O O O O O Hf O O O O O O O Ge O O O Ce O O O O Ce Ce O Ce O Ge O O Ge O O O O O Ge", "tags": "011100111010010010100100011001100000111000110001110100000111101111111011211212222112122221111221122112222122121211212221211211122221121111121211111111111111111111111111", "positions_angstrom": [[3.092, 1.121, 7.433], [10.427, 7.248, 12.018], [5.312, 5.668, 9.759], [6.005, 8.973, 10.677], [2.183, 6.984, 5.642], [3.866, 6.94, 7.683], [1.7, 2.367, 9.249], [0.001, 7.51, 10.338], [3.525, 1.549, 10.868], [9.058, 6.115, 8.351], [3.321, 10.415, 10.691], [5.565, 9.463, 7.275], [1.804, 0.98, 8.399], [9.206, 8.397, 12.28], [3.583, 2.873, 5.619], [0.832, 9.074, 6.281], [8.15, 4.38, 10.119], [8.568, 6.41, 6.841], [2.138, 10.322, 9.537], [7.041, 9.083, 7.837], [3.903, 4.361, 7.916], [9.37, 5.954, 12.142], [1.005, 6.893, 7.954], [4.42, 4.039, 6.402], [9.868, 6.897, 5.952], [5.933, 7.561, 11.45], [7.294, 1.056, 11.734], [9.535, 0.22, 5.273], [8.294, 2.97, 7.902], [0.933, 1.79, 11.745], [4.553, 9.512, 10.174], [8.001, 0.454, 5.805], [0.483, 0.132, 6.007], [3.167, 1.306, 5.828], [6.786, 10.088, 5.068], [8.024, 4.979, 6.218], [1.735, 5.334, 10.804], [6.912, 5.162, 12.159], [8.458, 4.75, 11.675], [7.524, 7.674, 7.083], [7.779, 2.079, 5.627], [0.487, 0.898, 7.454], [7.006, 8.858, 9.411], [0.472, 5.045, 9.815], [7.997, 10.326, 7.335], [5.934, 3.531, 6.609], [3.774, 6.914, 6.038], [8.248, 2.881, 9.51], [2.14, 2.405, 10.8], [0.215, 8.739, 15.793], [7.532, 3.424, 6.551], [1.338, 6.191, 12.097], [3.947, 5.738, 8.789], [5.308, 9.598, 5.678], [4.627, 8.132, 5.327], [0.841, 7.464, 6.43], [4.285, 0.281, 5.261], [9.648, 2.21, 9.946], [6.591, 10.124, 11.63], [9.96, 0.862, 17.817], [9.86, 2.065, 11.545], [4.343, 5.45, 5.574], [10.458, 6.44, 9.117], [5.631, 5.956, 11.358], [7.146, 1.949, 10.355], [0.781, 8.156, 13.36], [2.359, 3.917, 11.326], [2.814, 6.053, 9.865], [8.922, 0.796, 11.999], [1.712, 0.873, 5.196], [1.48, 8.657, 14.75], [9.198, 3.385, 12.247], [3.638, 3.092, 21.926], [6.385, 8.363, 18.669], [6.37, 4.817, 16.666], [8.839, 8.338, 23.88], [3.719, 6.631, 19.74], [10.136, 3.087, 23.509], [2.224, 8.34, 22.408], [4.888, 3.088, 23.51], [6.359, 10.088, 22.118], [4.091, 6.823, 16.486], [4.993, 8.268, 20.118], [8.888, 6.586, 21.923], [9.074, 10.252, 19.72], [8.838, 1.34, 23.88], [10.136, 6.587, 23.508], [10.137, 10.086, 23.509], [7.473, 1.337, 22.405], [3.772, 3.201, 19.819], [1.969, 10.215, 14.641], [6.621, 1.295, 18.242], [7.968, 3.067, 18.169], [8.888, 10.086, 21.923], [3.59, 8.34, 23.884], [6.957, 5.028, 14.889], [2.753, 1.305, 20.265], [3.589, 4.844, 23.884], [2.223, 4.84, 22.409], [6.425, 4.808, 18.653], [5.467, 3.491, 14.443], [0.78, 4.838, 23.931], [3.589, 1.341, 23.883], [8.839, 4.839, 23.881], [1.111, 6.589, 22.12], [8.543, 3.884, 15.023], [8.889, 3.088, 21.922], [6.032, 8.337, 23.928], [2.604, 2.96, 18.277], [6.361, 3.087, 22.12], [7.68, 9.982, 18.245], [4.887, 10.087, 23.51], [1.23, 1.553, 18.708], [7.792, 8.45, 20.303], [6.032, 1.337, 23.931], [2.841, 2.306, 13.642], [1.11, 3.088, 22.121], [1.11, 10.09, 22.12], [7.474, 4.837, 22.405], [9.56, 0.953, 14.797], [2.223, 1.339, 22.409], [9.129, 6.736, 19.778], [3.44, 8.208, 18.047], [7.473, 8.338, 22.405], [3.542, 9.81, 19.694], [7.748, 4.742, 20.258], [5.174, 0.008, 18.741], [3.638, 10.089, 21.925], [4.887, 6.587, 23.509], [6.359, 6.587, 22.118], [3.639, 6.59, 21.924], [7.913, 6.842, 14.994], [5.138, 6.434, 18.233], [0.781, 8.338, 23.932], [10.369, 1.455, 20.219], [4.898, 4.915, 20.074], [9.161, 3.176, 19.837], [7.696, 1.369, 20.147], [10.26, 4.93, 20.181], [0.781, 1.337, 23.933], [2.351, 4.802, 20.237], [6.032, 4.836, 23.931], [2.343, 8.2, 20.3], [7.108, 9.423, 14.4], [6.575, 7.963, 15.136], [4.684, 0.528, 14.525], [7.605, 6.662, 18.507], [5.321, 6.716, 14.757], [9.213, 9.507, 13.983], [0.17, 3.448, 18.234], [6.799, 1.554, 16.138], [1.989, 10.241, 18.357], [2.4, 6.009, 18.11], [3.423, 4.404, 13.805], [1.217, 8.176, 17.82], [5.449, 2.847, 18.77], [9.202, 2.337, 16.248], [10.166, 8.558, 19.418], [1.054, 4.958, 18.837], [2.573, 7.782, 15.534], [5.791, 8.344, 16.662], [3.126, 0.593, 13.688], [6.794, 1.759, 13.08], [4.395, 5.504, 12.27], [3.044, 10.026, 12.248], [10.458, 6.321, 18.199], [3.331, 5.121, 15.657], [5.916, 1.775, 14.606]]}, "structure_after_r2SCAN": {"cell_angstrom": [10.5, 10.5, 29.0], "elements": "O Si O Si O O O O O O Si O Si O O O O Si O Si O O O Si O O Si O O O O Si Si Si O O Si O Si O O O O O O O Si Si Si O Si O Si Si O Si O O O O Si O Si Si O O O O O O Si O O Hf O O Hf Hf Hf Hf O Hf O O Hf O Hf Hf Hf Hf O Hf O O O Hf O O Hf Hf O O O O O O O O O O O Hf Hf O O O O O Hf O Hf Hf O Hf Hf O O O Hf O O O O O O O Hf O O O O O O O Ge O O O Ce O O O O Ce Ce O Ce O Ge O O Ge O O O O O Ge", "tags": "011100111010010010100100011001100000111000110001110100000111101111111011211212222112122221111221122112222122121211212221211211122221121111121211111111111111111111111111", "positions_angstrom": [[3.092, 1.121, 7.433], [10.275, 7.234, 11.965], [5.313, 5.672, 9.731], [5.926, 8.921, 10.67], [2.183, 6.984, 5.642], [3.866, 6.94, 7.683], [1.681, 2.354, 9.254], [-0.058, 7.507, 10.314], [3.43, 1.48, 10.921], [9.058, 6.115, 8.351], [3.205, 10.345, 10.698], [5.565, 9.463, 7.275], [1.804, 0.98, 8.399], [8.915, 8.279, 12.162], [3.583, 2.873, 5.619], [0.832, 9.074, 6.281], [8.077, 4.36, 10.134], [8.568, 6.41, 6.841], [2.081, 10.288, 9.497], [7.041, 9.083, 7.837], [3.903, 4.361, 7.916], [9.321, 5.877, 12.144], [1.005, 6.893, 7.954], [4.42, 4.039, 6.402], [9.868, 6.897, 5.952], [5.852, 7.521, 11.467], [7.155, 1.052, 11.661], [9.535, 0.22, 5.273], [8.294, 2.97, 7.902], [0.818, 1.702, 11.705], [4.454, 9.449, 10.218], [8.001, 0.454, 5.805], [0.483, 0.132, 6.007], [3.167, 1.306, 5.828], [6.786, 10.088, 5.068], [8.024, 4.979, 6.218], [1.69, 5.317, 10.785], [6.825, 5.125, 12.174], [8.372, 4.7, 11.699], [7.524, 7.674, 7.083], [7.779, 2.079, 5.627], [0.487, 0.898, 7.454], [6.934, 8.828, 9.406], [0.446, 5.037, 9.779], [7.997, 10.326, 7.335], [5.934, 3.531, 6.609], [3.774, 6.914, 6.038], [8.186, 2.874, 9.498], [2.05, 2.349, 10.819], [-0.233, 8.696, 15.587], [7.532, 3.424, 6.551], [1.265, 6.167, 12.07], [3.947, 5.738, 8.789], [5.308, 9.598, 5.678], [4.627, 8.132, 5.327], [0.841, 7.464, 6.43], [4.285, 0.281, 5.261], [9.576, 2.196, 9.939], [6.509, 10.094, 11.599], [9.35, 0.756, 17.673], [9.75, 2.01, 11.532], [4.343, 5.45, 5.574], [10.448, 6.436, 9.099], [5.552, 5.914, 11.349], [7.049, 1.931, 10.276], [0.527, 8.185, 13.18], [2.24, 3.87, 11.32], [2.799, 6.008, 9.861], [8.771, 0.768, 11.946], [1.712, 0.873, 5.196], [1.088, 8.668, 14.62], [9.11, 3.328, 12.257], [2.972, 2.983, 21.743], [5.773, 8.278, 18.542], [5.832, 4.824, 16.487], [8.173, 8.229, 23.698], [3.094, 6.528, 19.583], [9.47, 2.978, 23.326], [1.558, 8.231, 22.225], [4.222, 2.979, 23.327], [5.693, 9.979, 21.935], [3.616, 6.777, 16.336], [4.359, 8.174, 19.979], [8.222, 6.478, 21.74], [8.463, 10.155, 19.555], [8.172, 1.231, 23.697], [9.469, 6.478, 23.325], [9.471, 9.978, 23.326], [6.806, 1.229, 22.222], [3.158, 3.084, 19.626], [1.608, 10.213, 14.574], [6.038, 1.204, 18.082], [7.382, 2.982, 18.004], [8.222, 9.978, 21.74], [2.924, 8.232, 23.701], [6.539, 5.018, 14.742], [2.11, 1.202, 20.093], [2.923, 4.735, 23.702], [1.557, 4.732, 22.226], [5.811, 4.705, 18.478], [5.098, 3.444, 14.256], [0.114, 4.729, 23.748], [2.923, 1.232, 23.7], [8.173, 4.73, 23.698], [0.444, 6.481, 21.937], [8.098, 3.885, 14.911], [8.223, 2.979, 21.739], [5.366, 8.228, 23.746], [2.035, 2.791, 18.065], [5.695, 2.978, 21.937], [7.076, 9.885, 18.078], [4.221, 9.978, 23.327], [0.636, 1.439, 18.556], [7.161, 8.353, 20.13], [5.365, 1.228, 23.748], [2.5, 2.283, 13.59], [0.444, 2.979, 21.938], [0.444, 9.981, 21.938], [6.808, 4.729, 22.222], [9.076, 0.844, 14.692], [1.556, 1.23, 22.226], [8.503, 6.649, 19.608], [2.866, 8.122, 17.891], [6.806, 8.229, 22.222], [2.939, 9.71, 19.525], [7.108, 4.633, 20.078], [4.575, -0.081, 18.592], [2.972, 9.98, 21.742], [4.22, 6.478, 23.326], [5.693, 6.478, 21.935], [2.973, 6.482, 21.742], [7.447, 6.861, 14.861], [4.557, 6.367, 18.11], [0.115, 8.229, 23.75], [9.748, 1.35, 20.062], [4.258, 4.8, 19.882], [8.545, 3.081, 19.682], [7.068, 1.272, 19.958], [9.622, 4.846, 20.026], [0.115, 1.228, 23.75], [1.708, 4.661, 20.05], [5.365, 4.728, 23.748], [1.7, 8.1, 20.102], [6.622, 9.405, 14.299], [6.065, 7.936, 14.986], [4.361, 0.492, 14.357], [7.002, 6.575, 18.342], [4.83, 6.687, 14.581], [8.731, 9.402, 13.84], [-0.407, 3.345, 18.093], [6.365, 1.514, 15.988], [1.391, 10.137, 18.171], [1.777, 5.926, 17.968], [3.098, 4.389, 13.69], [0.635, 8.084, 17.664], [4.84, 2.751, 18.567], [8.696, 2.261, 16.121], [9.543, 8.464, 19.245], [0.417, 4.889, 18.684], [2.119, 7.721, 15.381], [5.253, 8.272, 16.512], [2.775, 0.567, 13.61], [6.579, 1.754, 12.978], [4.302, 5.402, 12.191], [2.769, 9.952, 12.208], [9.833, 6.229, 18.028], [2.902, 5.046, 15.554], [5.573, 1.742, 14.426]]}, "run_times": ["melt and quench of 2 cells with the learned potential PET-MAD, 64 runs (168 atoms): 2,917 to 5,629 s each on 4 vCPUs (AMD EPYC, Intel Xeon).", "r²SCAN relaxation, 128 runs (168 atoms): 474 to 12,619 s each on 16 vCPUs (AMD EPYC, Intel Xeon).", "HSE06 single point, 4 runs (168 atoms): 518 to 1,249 s each on 16 vCPUs (AMD EPYC, Intel Xeon)."]}